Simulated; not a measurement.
{"formula": "Pd3AuGa2", "space_group": "Ibam", "property": "relaxed structure and formation energy", "method": {"name": "r²SCAN", "program": "dft", "known_error": "On alloys and other crystals with few anions or none in our tests, it missed measured formation enthalpies by 0.05 eV per atom and volumes by 1.5% on average. Its competing phases and elements may have used any of our builds. Put on one zero, their energies agreed within 0.13 meV per atom in nine of ten, but about one magnetic run in fifty ended in another state."}, "notes": ["A learned potential took the relaxation's first steps, and DFT finished it. No distortion of lower symmetry was looked for, except any that an order of spins or orbitals brings, so the crystal may be unstable against one.", "The values with spin–orbit coupling rest on a further run, with no atom moved. All the others leave it out.", "The hull is built from a list of measured and predicted phases of these elements, in the same method. Most of those were relaxed by a learned potential and then loosely by DFT, which in a few left the potential's cell as it was.", "In our tests the cohesive energies of 22 transition metals missed by 0.4 eV per atom on average, and a compound carries its elements' errors in proportion.", "The states at the Fermi level are averaged over about 0.1 eV.", "A label such as Pd1 counts that element's sites, in the structure's order.", "The formation energy is relative to fcc Pd (ferromagnetic in r²SCAN, unlike the real metal; the moments lower that metal by about 10 meV per Pd atom), fcc Au and α-Ga.", "Our list of phases has no other structure of this formula, so none was compared."], "values": {"formation_energy_eV_per_atom": -0.47, "energy_above_hull_meV_per_atom": 73, "cohesive_energy_eV_per_atom": 4.04, "band_gap_eV": 0.0, "states_at_fermi_level_per_eV_per_atom": 0.25, "unenhanced_sommerfeld_coefficient_mJ_per_K2_per_mol_of_atoms": 0.59, "density_g_per_cm3": 11.48, "volume_Å3_per_atom": 15.81, "magnetic_order": "none", "formation_energy_with_spin_orbit_eV_per_atom": -0.473, "band_gap_with_spin_orbit_eV": 0.0, "states_at_fermi_level_with_spin_orbit_per_eV_per_atom": 0.25, "dimensions_of_bonding": 3, "is_polar": false, "nearest_neighbours_Å": {"Pd–Ga": 2.43, "Pd–Au": 2.67}, "neighbours": {"Pd1": "4 Ga at 2.55 Å, 2 Au at 2.67 Å and 6 Pd (2 at 2.67 and 4 at 3.10 Å) [cuboctahedron]", "Pd2": "5 Ga at 2.43 to 2.78 Å, 2 Au at 3.01 Å and 2 Pd at 3.10 Å", "Au": "6 Pd (2 at 2.67 and 4 at 3.01 Å), 2 Au at 2.67 Å and 4 Ga at 2.71 Å [distorted cuboctahedron]", "Ga": "7 Pd at 2.43 to 2.78 Å and 2 Au at 2.71 Å"}, "shortest_distances_of_other_pairs_Å": {"Ga–Ga": 3.56}, "lowest_mixture_of_other_formulas": [{"formula": "Pd2Ga", "space_group": "Pnma", "share_of_atoms": 0.5, "formation_energy_eV_per_atom": -0.645, "structure_is_from": "the Materials Project"}, {"formula": "PdAuGa", "space_group": "P-62m", "share_of_atoms": 0.5, "formation_energy_eV_per_atom": -0.442, "structure_is_from": "Alexandria"}], "energy_above_that_mixture_meV_per_atom": 73}, "structure": {"cell": {"a": 5.335, "b": 13.299, "c": 5.346}, "sites": [["Pd", "4a", 0, 0, 0.25], ["Pd", "8j", 0.2306, 0.3196, 0], ["Au", "4b", 0.5, 0, 0.25], ["Ga", "8j", 0.221, 0.1369, 0]], "relaxed_in": "r²SCAN", "before_relaxation": {"source": "a calculated one from the Alexandria database", "space_group": "Ibam", "cell": {"a": 5.385, "b": 13.454, "c": 5.395}, "sites": [["Pd", "4a", 0, 0, 0.25], ["Pd", "8j", 0.2267, 0.3202, 0], ["Au", "4b", 0.5, 0, 0.25], ["Ga", "8j", 0.2181, 0.1374, 0]]}}, "notes_on_the_results": {"notes": ["No lower state came from starting with parallel spins.", "Its electrons could fill whole bands, but these overlap the next by at least 1.83 eV."]}, "run_times": {"relaxation_and_ground_state": ["The learned potential PET-MAD, first guess at the structure, which DFT may not use (12 atoms): 18 s on 4 vCPUs (AMD EPYC).", "r²SCAN single point, 4 runs (12 atoms): from 26 s (160 k-points, light settings) to 40 s (160 k-points, spin-polarised, light settings) on 4 vCPUs (Intel Xeon), summing to 2.2 min.", "r²SCAN single point (12 atoms, 480 k-points): 14 s on 16 vCPUs (Intel Xeon).", "r²SCAN relaxation, 2 runs (12 atoms): 17 s (480 k-points, 4 steps) and 22 s (200 k-points, 5 steps) on 16 vCPUs (Intel Xeon).", "r²SCAN single point with band energies (12 atoms, 243 k-points, bands at 220 k-points): 17 s on 16 vCPUs (Intel Xeon).", "r²SCAN single point with density of states (12 atoms, 128 k-points, 1,024-point k-mesh for the density of states): 26 s on 16 vCPUs (Intel Xeon).", "r²SCAN+SOC single point with density of states (12 atoms, 128 k-points, 1,024-point k-mesh for the density of states): 67 s on 16 vCPUs (Intel Xeon).", "Together these used 53 vCPU-minutes."]}}